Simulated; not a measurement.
{"fragment": "CH3CH(CH3)NC(CH3)NC(CH3)CH3", "formula": "C8H16N2", "face": "Cu(111)", "about": "Part of a network of reactions for the thermal atomic layer deposition of Cu on itself. The slab was cut from the crystal at rev-vdW-DF2's lattice (a = 3.608 Å), and is 6.2 Å thick, with its lowest 50% of atoms held. In rev-vdW-DF2's tests of this slab with Cl, CO and an adatom, a finer k-mesh than the energies' moved an energy of adsorption by up to 0.02 eV (1.4%), a wider cell (where the site was the same) by 0.03 eV (2.2%), and more held layers by 0.04 eV (3.0%), where the percentages are of those energies' mean size.", "method": "Plane-wave PAW DFT. rev-vdW-DF2 made the structures and vibrations, from starts that learned potentials proposed, and r²SCAN+rVV10, optB88-vdW and RPBE are single points on those structures. optB88-vdW is close kin to rev-vdW-DF2, so their agreement shows little, and RPBE has no dispersion, so it binds large fragments too weakly. A star marks what is adsorbed. Each fragment is alone in its cell on a clean face, where a film that grows is crowded and rough. Energies are electronic, with no zero-point energy unless they say so. The slab is Cu100, with its lowest 50 atoms held, in a cell of 1.41 nm² by 25 Å, with a dipole correction. Its k-mesh is 2×2 shifted for structures and 3×3 shifted for energies, which are extrapolated from a Gaussian smearing of 0.2 eV. Each energy had a search for lower electronic states. rev-vdW-DF2's also tested for a magnet, and the other methods have spin only where it found one. Free molecules and solids were relaxed in rev-vdW-DF2 too, in cells and meshes of their own, and each method has one cutoff for them and the slab. Atoms count as bonded within 1.22 times the sum of their covalent radii plus 0.1 Å, and hollows of different stacking aren't told apart. Wavenumbers are with the slab held still, so by the reduced mass the stretch of a bond to one of its atoms is too low, by up to about half where that atom is much the lighter.", "search": "The learned potential PET-MAD relaxed 112 starts, which were made by docking it at random sites. It then tried 96 changes to the lowest. Another learned potential relaxed 144 more starts. DFT relaxed 4 of the proposed structures.", "known_errors": ["Against 9 binding energies of H, O and small molecules on Ru, Rh and Ir, derived from measurements, the mean absolute error was 0.33 eV (29% of the mean size) in rev-vdW-DF2, 0.49 (43%) in r²SCAN+rVV10, 0.33 (29%) in optB88-vdW and 0.29 (25%) in RPBE. In rev-vdW-DF2, all of them were too strong. RPBE's error is mostly that of NH₃ and two alkanes, which it binds too weakly or not at all. In rev-vdW-DF2, 7 differences between them of over 0.2 eV (0.61 on average) were 25% off, and 100% had the right sign. So rev-vdW-DF2 missed our pass mark (0.2 eV and 25%, with differences under 50% off and 85% right in sign). Trends between faces are barely tested. No measured case had a halogen, a precursor or a large ligand, or was on Mo or a compound.", "A random 75 early fragments were searched again, about three times as hard and from another seed. In rev-vdW-DF2 that found a state over 0.1 eV lower (3% of a mean formation energy) in 6 of them, by at most 0.8 eV. The larger ones among them had had about 50 to 65 starts on PET-MAD, where later ones have 112."], "adsorption_energy_eV": {"reaction": "CH3CH(CH3)NC(CH3)NC(CH3)CH3(g) → CH3CH(CH3)NC(CH3)NC(CH3)CH3*", "rev-vdW-DF2": -1.03, "r²SCAN+rVV10": -1.54, "optB88-vdW": -1.11, "RPBE": 1.11, "range": "2.65 eV, 221% of their mean size (0.51 eV without RPBE)", "signs": "differ, but only by RPBE's"}, "formation_energy_eV": {"reaction": "8 CH4(g) + 2 NH3(g) → CH3CH(CH3)NC(CH3)NC(CH3)CH3* + 11 H2(g)", "rev-vdW-DF2": 6.87, "r²SCAN+rVV10": 7.41, "optB88-vdW": 6.67, "RPBE": 10.42, "range": "3.75 eV, 48% of their mean size (0.74 eV without RPBE)", "signs": "agree"}, "desorption": {"about": "Whole, by detailed balance with an ideal gas, assuming that every collision sticks with no barrier, on 15 sites a nm². It may react sooner. The adsorbate's atoms vibrate harmonically on a rigid slab, with imaginary modes and those under 50 cm⁻¹ raised to that, which understates the entropy of what is loosely bound.", "°C": [200, 300, 400], "rev-vdW-DF2_zero_point_change_on_adsorbing_eV": 0.01, "free_energy_of_adsorption_at_10_Pa_eV": {"rev-vdW-DF2": [0.52, 0.84, 1.16], "r²SCAN+rVV10": [0.01, 0.33, 0.64], "optB88-vdW": [0.44, 0.76, 1.08]}, "log10_rate_constant_per_s": {"rev-vdW-DF2": [9.4, 11.2, 12.4], "r²SCAN+rVV10": [3.9, 6.7, 8.6], "optB88-vdW": [8.5, 10.5, 11.8], "range": [5.5, 4.5, 3.8]}, "unbound_at_this_structure_or_too_weakly_bound_for_a_rate_in": ["RPBE"]}, "in_rev-vdW-DF2": {"bonded": "C to 1 Cu; N to 2 Cu; N to 1 Cu", "bonds_to_the_slab_Å": {"C5–Cu(s)": [2.08], "N10–Cu(s)": [2.08, 2.1], "N16–Cu(s)": [1.99]}, "own_bonds_Å": {"C1–C5": 1.53, "C5–C6": 1.53, "C5–N10": 1.46, "N10–C11": 1.38, "C11–C12": 1.51, "C11–N16": 1.31, "N16–C17": 1.48, "C17–C19": 1.53, "C17–C23": 1.53}, "bader_charge_e": -0.6, "bader_charges_e": {"C1": 0.01, "C5": 0.19, "C6": 0.01, "N10": -1.09, "C11": 0.99, "C12": 0.02, "N16": -1.13, "C17": 0.34, "C19": 0.02, "C23": 0.02}, "work_function_eV": {"clean": 5.04, "with_it": 4.08}, "d_band_centre_of_the_bonded_atoms_when_clean_eV": -2.45, "largest_move_of_a_slab_atom_Å": 0.14, "wavenumbers_cm-1": "40 61 75 82 92 134 137 150 182 200 209 215 221 249 262 294 308 321 373 409 415 437 454 547 558 677 734 785 856 897 899 907 928 960 987 1004 1015 1038 1112 1119 1126 1145 1171 1270 1299 1330 1334 1342 1348 1352 1367 1397 1407 1412 1426 1427 1432 1437 1444 1450 1460 1505 2776 2864 2878 2930 2932 2938 2940 2966 2989 2992 2997 3000 3010 3025 3063 3101", "poses_and_their_eV_above_it_on_the_structures_mesh": [["C to 1 Cu; N to 2 Cu; N to 1 Cu", 0.0], ["N to 1 Cu", 0.01]], "structure_Å": "C1 0.00 0.00 2.76; H2 -0.84 0.56 2.31; H3 -0.21 -0.12 3.84; H4 0.91 0.62 2.68; C5 0.21 -1.35 2.07; C6 1.27 -2.17 2.80; H7 1.37 -3.19 2.38; H8 2.25 -1.68 2.72; H9 1.04 -2.27 3.88; N10 -1.01 -2.06 1.70; C11 -1.88 -2.68 2.57; C12 -1.58 -2.67 4.05; H13 -1.11 -1.73 4.35; H14 -2.48 -2.81 4.64; H15 -0.88 -3.49 4.29; N16 -2.92 -3.30 2.06; C17 -3.95 -4.02 2.85; H18 -4.58 -4.49 2.07; C19 -3.42 -5.19 3.68; H20 -2.71 -5.79 3.09; H21 -2.92 -4.88 4.61; H22 -4.26 -5.84 3.96; C23 -4.90 -3.08 3.60; H24 -5.28 -2.30 2.91; H25 -4.43 -2.57 4.46; H26 -5.76 -3.65 3.98; Cu(s) 0.82 -1.01 0.11; Cu(s) -1.82 -1.06 0.07; Cu(s) -0.53 -3.27 0.05; Cu(s) -3.14 -3.30 0.09"}, "run_times": ["a search for a fragment's poses with the learned potential PET-MAD (126 atoms): 1,494 s on 16 vCPUs (AMD EPYC).", "relaxations with a learned potential, and not DFT (126 atoms): 41 s on one shared H100.", "rev-vdW-DF2 relaxation of a slab, 5 runs (100 to 126 atoms): 52 to 1,424 s each on 16 vCPUs (AMD EPYC, Intel Xeon).", "rev-vdW-DF2 single point on a slab, with a search for lower electronic states, 4 runs (100 to 126 atoms): 39 to 2,108 s each on 16 vCPUs (AMD EPYC, Intel Xeon).", "r²SCAN+rVV10 single point on a slab, with a search for lower electronic states, 2 runs (100 to 126 atoms): 264 to 276 s each on 16 vCPUs (AMD EPYC).", "optB88-vdW single point on a slab, with a search for lower electronic states, 2 runs (100 to 126 atoms): 121 to 194 s each on 16 vCPUs (AMD EPYC, Intel Xeon).", "RPBE single point on a slab, with a search for lower electronic states, 2 runs (100 to 126 atoms): 105 to 118 s each on 16 vCPUs (AMD EPYC, Intel Xeon).", "rev-vdW-DF2 force constants of an adsorbate by finite differences in the DFT code, 5 runs (126 atoms): 1,012 to 2,984 s each on 16 vCPUs (AMD EPYC, Intel Xeon)."]}